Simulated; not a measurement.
{"formula": "YCo2Sn2", "space_group": "P2_1/m", "property": "Bader charges", "method": {"name": "r²SCAN, with Bader's analysis of the density", "program": "our DFT code", "known_error": "In our tests on over 100 crystals, our DFT code's and VASP's mean charges of an element differed by 0.01 e in the median, and by about 0.3 e at most, in perchlorates, where our DFT code's match a calculation with all the electrons."}, "notes": ["Sites are numbered by element in the order of the structure's list, and are given only where an element's atoms differ by 0.05 e or more.", "A Bader charge is not an oxidation state: in a salt it's usually smaller, and in an alloy it also counts how the atoms share the space.", "Our own script averages the atoms' charges, and gives any maximum of the density on a bond between two like atoms of a non-metal or metalloid to those atoms.", "Electrons between the atoms, as in an electride, count as an atom's unless the density has a maximum there.", "The values leave out spin–orbit coupling.", "The remaining notes are on the crystal's structure and ground state.", "r²SCAN puts the magnetic metals Cr, Fe and Co too low in energy beside many of their compounds, so one that has been made can seem unstable, most of all where that element is among its competing phases.", "r²SCAN can give a metal moments that are too large, or that the real one lacks, and can choose the wrong order."], "values": {"mean_charges_e": {"Y": 1.72, "Co": -0.56, "Sn": -0.3}, "charges_of_unlike_sites_e": {"Co1": -0.67, "Co2": -0.44, "Sn1": -0.47, "Sn2": -0.13}, "mean_basin_volumes_Å3": {"Y": 16.7, "Co": 16.7, "Sn": 23.3}}, "structure": {"cell": {"a": 4.4, "b": 4.391, "c": 10.025, "beta": 92.55}, "sites": [["Y", "2e", 0.2424, 0.25, 0.2649], ["Co", "2e", 0.2279, 0.25, 0.8732], ["Co", "2e", 0.7269, 0.25, 0.4999], ["Sn", "2e", 0.2441, 0.25, 0.6285], ["Sn", "2e", 0.744, 0.25, 0.0001]], "relaxed_in": "r²SCAN", "starting_structure": "a guess, made by putting other elements into a known structure and scaling its cell"}, "ground_state": {"method": "r²SCAN", "program": "our DFT code", "energy_above_hull_meV_per_atom": 179, "magnetic_order": "antiferromagnetic"}, "notes_on_the_results": {"notes": ["The remaining notes are on the crystal's structure and ground state.", "The crystal's relaxation began in space group P4/nmm with 10 atoms in the primitive cell, and didn't keep that symmetry."]}, "run_times": {"this_property": ["Our DFT code, r²SCAN single point with Bader charges (20 atoms, 256 k-points, spin-polarised): 1.8 min on 16 vCPUs (AMD EPYC)."]}}